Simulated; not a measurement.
{"formula": "AuCl3", "space_group": "P2_1/c", "property": "relaxed structure and formation energy", "method": {"name": "r²SCAN+rVV10", "program": "our DFT code", "known_error": "On crystals of molecules or chains in our tests, it missed measured formation enthalpies by 0.07 eV per atom and volumes by 3% on average. Its competing phases and elements may have used any of our builds. Put on one zero, their energies agreed within 0.13 meV per atom in nine of ten, but about one magnetic run in fifty ended in another state."}, "notes": ["The values with spin–orbit coupling rest on a further run, with no atom moved. All the others leave it out. In our tests on six compounds, our DFT code and VASP differed by 0.01 eV per atom on average in the coupling's effect on the formation energy.", "The hull is built from a list of measured and predicted phases of these elements, in the same method. Most of those were relaxed by a learned potential and then loosely by DFT, which in a few left the potential's cell as it was.", "In our tests the cohesive energies of 22 transition metals missed by 0.4 eV per atom on average, and a compound carries its elements' errors in proportion.", "The cohesive energy is relative to free atoms, and not to free molecules.", "A label such as Cl1 counts that element's sites, in the structure's order.", "The formation energy is relative to fcc Au and Cl₂ molecules."], "caution": "Some of these results are doubtful; see the notes after them.", "values": {"formation_energy_eV_per_atom": -0.455, "energy_above_hull_meV_per_atom": 0, "cohesive_energy_eV_per_atom": 2.39, "band_gap_eV": 1.4, "gap_is_direct": false, "least_direct_gap_eV": 1.5, "density_g_per_cm3": 4.91, "volume_Å3_per_atom": 25.63, "magnetic_order": "none", "formation_energy_with_spin_orbit_eV_per_atom": -0.468, "band_gap_with_spin_orbit_eV": 1.38, "least_direct_gap_with_spin_orbit_eV": 1.48, "dimensions_of_bonding": 0, "is_polar": false, "nearest_neighbours_Å": {"Au–Cl": 2.26}, "neighbours": {"Au": "4 Cl at 2.26 to 2.36 Å [AuCl₄ square, angles 85 to 93°]", "Cl1": "1 Au at 2.27 Å", "Cl2": "2 Au at 2.35 and 2.36 Å (95° apart)", "Cl3": "1 Au at 2.26 Å"}, "shortest_distances_of_other_pairs_Å": {"Au–Au": 3.46}, "lowest_mixture_of_other_formulas": [{"formula": "AuCl2", "space_group": "P-1", "share_of_atoms": 0.75, "formation_energy_eV_per_atom": -0.421, "structure_is_from": "the Materials Project"}, {"formula": "Cl2", "space_group": "Cmce", "share_of_atoms": 0.25, "formation_energy_eV_per_atom": -0.207, "structure_is_from": "the Materials Project"}], "energy_above_that_mixture_meV_per_atom": -87}, "measured": ["Measured at an unlisted temperature: a = 6.570 Å, b = 11.040 Å, c = 6.440 Å and β = 113.30° (Clark et al., Acta Crystallographica, 1958; COD 2310075). The relaxed volume is 4.4% smaller. In the measured cell, the relaxed fractional coordinates put every atom within 0.21 Å of its measured place.", "The measured enthalpy of formation is −0.3 eV per atom, at 298 K, taken here to be of the form with space group P2_1/c (quoted by Stevanović et al., Physical Review B, 2012).", "A measured enthalpy of formation is usually for about 298 K, and from the elements in their standard states. It includes zero-point motion and the heat that the compound and its elements take up from 0 K, which a calculated formation energy leaves out.", "Measured: density 4.7 g/cm³ (monoclinic, 298 K).", "Measured: density 4.7 g/cm³.", "Measured: formation enthalpy -0.3047 eV/atom (298.15 K).", "Measured: formation enthalpy -115.1 kJ/mol (298 K).", "Measured: formation enthalpy -118.4 kJ/mol (298 K).", "Measured: volume 26.81 Å³/atom (diffraction)."], "structure": {"cell": {"a": 6.447, "b": 10.945, "c": 6.273, "beta": 112.12}, "sites": [["Au", "4e", 0.0301, 0.0881, 0.239], ["Cl", "4e", 0.2112, 0.661, 0.1058], ["Cl", "4e", 0.2645, 0.0042, 0.0661], ["Cl", "4e", 0.3222, 0.1709, 0.53]], "relaxed_in": "r²SCAN+rVV10", "before_relaxation": {"source": "a measured one from the Crystallography Open Database", "space_group": "P2_1/c", "cell": {"a": 6.57, "b": 11.04, "c": 6.44, "beta": 113.3}, "sites": [["Au", "4e", 0.0415, 0.0868, 0.2337], ["Cl", "4e", 0.18, 0.662, 0.105], ["Cl", "4e", 0.258, 0.003, 0.059], ["Cl", "4e", 0.335, 0.169, 0.509]]}}, "notes_on_the_results": {"notes": ["DFT reaches this structure both by itself and after a learned potential has taken the relaxation's first steps. No distortion of lower symmetry was looked for, except any that an order of spins or orbitals brings, so the crystal may be unstable against one.", "Through its 4 Cl, Au shares an edge with 1 Au.", "The strongest bonds, judged by their lengths, form separate Au₂Cl₆ groups, and the shortest contact between those is Cl–Cl at 3.42 Å.", "No moments survive from a start with parallel spins.", "The band gap is indirect, from the zone-boundary point k = (0.5, 0, 0) to a point near k = (0.42, 0, −0.56). The least direct gap lies at a point near k = (0.56, 0, −0.22). Here k is in the reciprocal axes of the conventional cell.", "In our tests on crystals of molecules, so narrow a gap in r²SCAN+rVV10 was typically 25 to 40% narrower than HSE06's."]}, "run_times": {"relaxation_and_ground_state": ["Our DFT code, r²SCAN+rVV10 single point, 3 runs (16 atoms): from 8 s (18 k-points) to 16 s (24 k-points, spin-polarised) on 4 vCPUs (AMD EPYC), summing to 40 s.", "Our DFT code, r²SCAN+rVV10 relaxation, 4 runs (16 atoms): from 7 s (18 k-points, 6 steps) to 11 s (96 k-points, 2 steps) on 16 vCPUs (AMD EPYC), summing to 35 s.", "Our DFT code, r²SCAN+rVV10 single point with band energies, 3 runs (16 atoms, 32 k-points): from 6 s (bands at 38 k-points) to 13 s (bands at 20 k-points) on 16 vCPUs, summing to 30 s.", "Our DFT code, r²SCAN+rVV10+SOC single point with band energies (16 atoms, 18 k-points, bands at 14 k-points): 18 s on 16 vCPUs (AMD EPYC).", "Together these used 25 vCPU-minutes."]}}